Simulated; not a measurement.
{"fragment": "RuO3", "formula": "RuO3", "covered_by": "CO*, 8 in the cell, or 7.9 a nm²", "face": "Ru(0001)", "about": "Part of a network of reactions for the thermal atomic layer deposition of Ru on itself. The slab was cut from the crystal at rev-vdW-DF2's lattice (a = 2.711, c = 4.276 Å), and is 6.4 Å thick, with its lowest 50% of atoms held. In rev-vdW-DF2's tests of this slab with Cl, CO and an adatom, a finer k-mesh than the energies' moved an energy of adsorption by up to 0.01 eV (0.5%), a wider cell (where the site was the same) by 0.01 eV (0.6%), and more held layers by 0.07 eV (3.3%), where the percentages are of those energies' mean size.", "method": "Plane-wave PAW DFT in our DFT code. rev-vdW-DF2 made the structures and vibrations, from starts that learned potentials proposed, and r²SCAN+rVV10, optB88-vdW and RPBE are single points on those structures. optB88-vdW is close kin to rev-vdW-DF2, so their agreement shows little. RPBE has no dispersion, so it binds large fragments too weakly, to the slab and to each other. A star marks what is adsorbed. Energies are electronic, with no zero-point energy unless they say so. PET-MAD ran with D3 dispersion. The slab is Ru64, with its lowest 32 atoms held, in a cell of 1.02 nm² by 22.5 Å, with a dipole correction. Its k-mesh is 2×2 shifted for structures and 3×3 shifted for energies, which are extrapolated from a Gaussian smearing of 0.2 eV. Each energy had a search for lower electronic states. rev-vdW-DF2's also tested for a magnet, and the other methods have spin only where it found one. In a bond or a structure the slab's atoms are marked (s) and the layer's (l), and z is from the slab's highest atom under the layer alone. Atoms count as bonded within 1.22 times the sum of their covalent radii plus 0.1 Å, and hollows of different stacking aren't told apart. Wavenumbers are with the slab held still, so by the reduced mass the stretch of a bond to one of its atoms is too low, by up to about half where that atom is much the lighter. The layer is held still too, so the stretch of a heavy atom's bond to one of its light atoms can be several times too low. The layer's copies are spectators, and whatever the equation names is added to them. Every structure has that same count, which stay whole on the slab but are arranged anew, and its energy is taken against the layer alone, as its own search arranged it, which needn't be the lowest way. What is added can squeeze the spectators into the rest of a small cell, which can cost more than on a wide face at this coverage. Only a metal atom that is added, bare or in a complex, may bond to spectators, and not if one of its ligands is their like. Any other bond to one counts as another species, and so as another step. Whether such a layer would form, or last at a process's temperature, isn't tested here.", "the_layer_alone_in_rev-vdW-DF2": {"copies_by_their_bonds": {"C to 1 Ru": 8}}, "known_errors": ["Against 9 binding energies of H, O and small molecules on Ru, Rh and Ir, derived from measurements, the mean absolute error was 0.33 eV (29% of the mean size) in rev-vdW-DF2, 0.49 (43%) in r²SCAN+rVV10, 0.33 (29%) in optB88-vdW and 0.29 (25%) in RPBE. In rev-vdW-DF2, all of them were too strong. RPBE's error is mostly that of NH₃ and two alkanes, which it binds too weakly or not at all. In rev-vdW-DF2, 7 differences between them of over 0.2 eV (0.61 on average) were 25% off, and 100% had the right sign. So rev-vdW-DF2 missed our pass mark (0.2 eV and 25%, with differences under 50% off and 85% right in sign). Trends between faces are barely tested. No measured case had a halogen, a precursor or a large ligand, or was on Mo or a compound.", "In all 26 whole reactions that were checked against tabulated enthalpies (of metal halides, carbonyls and RuO₄), all four methods put the way from the gaseous precursor to the film too far uphill, by a mean 1.6 to 1.9 eV a molecule (47% to 57% of the mean size). Their spread doesn't show this error, and how it's shared among the steps is unknown.", "That check is of clean faces. Among spectators only two values were checked, water's binding among O on Ru and CO's barrier to burning among O on Rh (with 0.44 of a layer, against the measured 0.5), and the mean absolute error was 0.18 eV (20% of the mean size) in rev-vdW-DF2, 0.33 (37%) in r²SCAN+rVV10, 0.18 (21%) in optB88-vdW and 0.27 (30%) in RPBE. These are too few for a pass.", "A lower arrangement may exist. A fragment that is no step's reactant has seldom had such a start.", "Of 161 random states and tops on covered faces, a search twice as long from another seed found one lower by over 0.1 eV for 29 (18%), by 1.12 eV at most, and only a higher one for 25. It found one for 1 of the 2 that had none.", "In 14 random cases with no spin in the narrower cells, VASP's r²SCAN+rVV10 gave the saddles' heights over their two ends within 0.008 eV of this program's on average (1.0% of their mean size), and 0.04 eV at worst."], "search": "The learned potential PET-MAD relaxed 72 starts, and then 32 changes to the lowest. Some were set aside, as it broke up (9 starts). Another learned potential relaxed the lowest again. DFT relaxed 5 of the proposed structures.", "reaction": "RuO3(g) → RuO3*", "its_energy_eV": {"covered": {"rev-vdW-DF2": -3.98, "r²SCAN+rVV10": -4.52, "optB88-vdW": -3.76, "signs": "agree"}, "clean": {"rev-vdW-DF2": -4.93, "r²SCAN+rVV10": -5.59, "optB88-vdW": -4.88, "RPBE": -3.56}}, "rise_from_the_clean_face_eV": {"rev-vdW-DF2": 0.95, "r²SCAN+rVV10": 1.08, "optB88-vdW": 1.12, "signs": "agree"}, "in_rev-vdW-DF2": {"bonded": "Ru to 3 Ru; O to 1 Ru (×3)", "bonded_on_the_clean_face": "Ru to 3 Ru; O to 1 Ru (×3)", "bonds_to_the_slab_Å": {"Ru1–Ru(s)": [2.59, 2.59, 2.59], "O2–Ru(s)": [2.0], "O3–Ru(s)": [2.0], "O4–Ru(s)": [2.0]}, "own_bonds_Å": {"Ru1–O2": 1.81, "Ru1–O3": 1.81, "Ru1–O4": 1.81}, "bader_charge_e": -1.01, "bader_charges_e": {"Ru1": 1.27, "O2": -0.76, "O3": -0.76, "O4": -0.76}, "work_function_eV": {"the_layer_alone": 6.34, "with_it": 6.48}, "wavenumbers_cm-1": "111 111 204 209 258 260 381 383 389 700 701 713", "to_the_nearest_spectators_Å": ["Ru1–C(l) 3.26", "Ru1–C(l) 3.26", "Ru1–C(l) 3.26"], "structure_Å": "Ru1 0.00 0.00 1.94; O2 -1.57 -0.90 1.99; O3 1.57 -0.91 1.99; O4 0.00 1.81 1.99; Ru(s) 1.46 -0.85 -0.02; Ru(s) 0.00 1.71 -0.01; Ru(s) -1.48 -0.85 -0.01; C(l) -2.83 1.63 1.82; C(l) 0.00 -3.26 1.82; C(l) 2.82 1.63 1.82"}, "run_times": ["a search for a fragment's layers with the learned potential PET-MAD (104 atoms): 2,716 s on 16 vCPUs (AMD EPYC).", "anneals by molecular dynamics, and relaxations with a learned potential, and not DFT (80 atoms): 136 s on one shared H100.", "relaxations with a learned potential, and not DFT, 2 runs (80 to 84 atoms): 2 to 3 s each on one shared H100.", "rev-vdW-DF2 relaxation of a slab in our DFT code, 9 runs (80 to 84 atoms): 74 to 180 s each on 16 vCPUs (AMD EPYC).", "rev-vdW-DF2 single point on a slab in our DFT code, with a search for lower electronic states, 3 runs (80 to 84 atoms): 24 to 573 s each on 16 vCPUs (AMD EPYC, Intel Xeon).", "a search for a fragment's poses with the learned potential PET-MAD (68 atoms): 134 s on 16 vCPUs (AMD EPYC).", "a search for a fragment's poses among spectators with the learned potential PET-MAD (84 atoms): 348 s on 16 vCPUs (Intel Xeon).", "r²SCAN+rVV10 single point on a slab in our DFT code, with a search for lower electronic states, 2 runs (80 to 84 atoms): 116 to 179 s each on 16 vCPUs (AMD EPYC).", "optB88-vdW single point on a slab in our DFT code, with a search for lower electronic states, 2 runs (80 to 84 atoms): 41 to 101 s each on 16 vCPUs (AMD EPYC, Intel Xeon).", "RPBE single point on a slab in our DFT code, with a search for lower electronic states, 2 runs (80 to 84 atoms): 36 to 141 s each on 16 vCPUs (AMD EPYC, Intel Xeon).", "rev-vdW-DF2 force constants of an adsorbate by finite differences in our DFT code (84 atoms): 281 s on 16 vCPUs (AMD EPYC)."]}